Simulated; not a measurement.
{"formula": "La5ScSe6", "space_group": "C2/m", "property": "band gap", "method": {"name": "HSE06, without phonons or spin–orbit coupling", "program": "dft", "known_error": "In our tests HSE06 closed several narrow gaps, of up to 0.3 eV, and an optical one of 0.75 eV. A zero can also be false where the real crystal has a lower symmetry."}, "notes": ["The calculation keeps the crystal's symmetry, so it could miss a gap that needs orbitals or charges to order, or atoms to pair."], "values": {"band_gap_eV": 0.0}, "structure": {"cell": {"a": 7.326, "b": 12.689, "c": 7.332, "beta": 109.63}, "sites": [["La", "2a", 0, 0, 0], ["La", "4g", 0, 0.3257, 0], ["La", "4h", 0, 0.1658, 0.5], ["Sc", "2d", 0, 0.5, 0.5], ["Se", "4i", 0.2679, 0, 0.7432], ["Se", "8j", 0.2344, 0.3432, 0.7347]], "relaxed_in": "r²SCAN+rVV10", "starting_structure": "a calculated one from the Alexandria database"}, "ground_state": {"method": "r²SCAN+rVV10", "program": "dft", "energy_above_hull_meV_per_atom": 40, "band_gap_eV": 0.0, "magnetic_order": "none"}, "run_times": {"this_property": ["HSE06 single point with band energies (12 atoms, 60 k-points, bands at 14 k-points): 84 s on 16 vCPUs (Intel Xeon)."]}}